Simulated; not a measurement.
{"formula": "YCuOTe", "space_group": "P4/nmm", "property": "spin–orbit splittings at the band edges", "method": {"name": "r²SCAN with spin–orbit coupling", "program": "dft", "known_error": "In our tests on 11 semiconductors with no atom heavier than tellurium, r²SCAN's split-off energies were typically 5% under the measured ones (in Carrier and Wei, arXiv:cond-mat/0403409), while its gaps are usually too narrow, and its spin splittings have had only one test against measurement (Sakano et al., arXiv:1205.3005)."}, "notes": ["The bands, and so the gap, were made self-consistent with spin–orbit coupling, with no atom moved.", "The crystal has an inversion, which with time reversal keeps every level twofold, so no band's spins are split.", "Coordinates of k are in the reciprocal axes of the conventional cell.", "The remaining notes are on the crystal's structure and ground state.", "r²SCAN puts Cu's and Ag's filled d levels too high, so such a compound's gap is typically 0.6 to 1.1 eV too narrow, and can close.", "With spin–orbit coupling a gap in r²SCAN is usually too narrow, so it needn't be nearer the real one than the gap without."], "structure": {"origin_choice": 2, "cell": {"a": 3.982, "c": 9.391}, "sites": [["Y", "2c", 0.25, 0.25, 0.3862], ["Cu", "2a", 0.75, 0.25, 0], ["O", "2b", 0.75, 0.25, 0.5], ["Te", "2c", 0.25, 0.25, 0.8141]], "relaxed_in": "r²SCAN", "starting_structure": "a calculated one from the Open Quantum Materials Database"}, "values": {"r²SCAN_gap_without_the_coupling_eV": 1.64, "r²SCAN_gap_with_the_coupling_eV": 1.45, "valence_top_at": "Γ", "conduction_bottom_at": "near k = (0.42, 0.42, 0)", "valence_spin_splitting_meV": 0, "valence_spin_splitting_coefficient_α_eV_Å": 0, "conduction_spin_splitting_meV": 0, "conduction_spin_splitting_coefficient_α_eV_Å": 0}, "ground_state": {"method": "r²SCAN", "program": "dft", "energy_above_hull_meV_per_atom": 43, "magnetic_order": "none"}, "notes_on_the_results": {"notes": ["Without the coupling, neither edge is a threefold level that lies clear of the other bands, so no split-off energy is given."]}, "run_times": {"this_property": ["r²SCAN+SOC single point with band energies (8 atoms, 64 k-points, with a search for the band edges over many further k-points): 11 s on 16 vCPUs (AMD EPYC)."]}}